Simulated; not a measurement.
{"material": "amorphous SiO₂/largely crystalline HfO₂ with an oxide layer of 50% Dy and 50% Gd", "family": "dipole layers between amorphous silica and largely crystalline hafnia", "design": {"dopant": "Dy", "codopant": "Gd", "share": 50}, "added_cations_1e14_per_cm2": {"Dy": 3.63, "Gd": 3.63}, "method": "Learned potentials made this structure. NEP89 quenched the two films, and PET-MAD relaxed them, and then, with every mass set to 25 u, melted the middle of the stack at 5000 K, held it at 3200 K for 4.5 ps, cooled it to 1400 K in 9 ps and then to 100 K, and relaxed it. r²SCAN in VASP at 420 eV (PAW, Γ point, dipole correction) then relaxed it for up to 12 steps, towards 0.12 eV/Å. Atoms tagged 0 stayed where the potentials put them, and those tagged 2 moved as one body. A threshold shift is the vacuum step of a blank, which is the same stack with a layer of HfO₂, less this stack's. The learned potential is poor for open 4f shells, so it melted Y in place of Dy, and only the DFT relaxation tells the two apart. There Dy is trivalent, with its 4f electrons held in the core, so their levels are left out of the gap. The learned potential is poor for open 4f shells, so it melted Y in place of Gd, and only the DFT relaxation tells the two apart. There Gd is trivalent, with its 4f electrons held in the core, so their levels are left out of the gap. Our DFT code has no PAW file of Eu, Gd or Yb with 4f in the core, so VASP calculated these cells. The undoped ones are our DFT code's.", "check_against_measurements": "This method missed its check: for six elements, differences between mean shifts were 0.32 V off, where 0.25 was allowed and predicting no change gives 0.44. That supports a large change's direction, and not its size. The other quantities are unchecked. Measured with Dy alone, in other stacks: about −0.25 V from a 1 nm cap, of which an unknown share reached the interface (Van Elshocht et al., Journal of Vacuum Science and Technology B 27, 209, 2009). Measured with Gd alone, in other stacks: about −0.35 V from a cap of unknown dose, though +0.11 V without the gate's silicon overlayer (Caraveo-Frescas et al., Applied Physics Letters, 2012).", "limits": "There is no silicon channel, gate metal or fixed charge, and the layer was put at the interface by hand. The potentials have no explicit long-range electrostatics. PET-MAD's energies favour large dipoles more than r²SCAN's do, so it probably exaggerates differences between layers. The slab's free faces can set its gap. The melt's height is fixed by an assumed volume for each oxide, which the added thickness mostly repeats.", "note": "This is one small glass. Its step scatters from glass to glass by 0.6 to 1.2 V, depending on the layer, so only the mean of many is a prediction. A state's shares are of its weight inside VASP's PAW spheres, and another division would give other shares.", "caution": "Some of these results are doubtful; see the notes after them.", "zero_of_the_shifts": "The blank only adds HfO₂ to HfO₂, which should shift nothing, yet its vacuum step lies 0.26 ± 0.05 V from that of the stack with no layer, for an unknown cause. So the zero of these shifts is unsure by about that much, and those from the blank were mostly more negative than the measured ones.", "threshold_shift_of_all_cells_V": {"mean": -0.397, "standard_error": 0.07, "cells": 128, "mean_from_the_stack_with_no_layer": -0.133}, "r2SCAN": {"vacuum_step_hafnia_less_silica_eV": -2.373, "slab_gap_eV": 2.961, "highest_filled_state_shares": {"Si": 0.01, "O": 0.96, "Hf": 0.0, "Dy": 0.02, "Gd": 0.01}, "lowest_empty_state_shares": {"Si": 0.0, "O": 0.15, "Hf": 0.85, "Dy": 0.0, "Gd": 0.0}, "threshold_shift_V": 0.773, "largest_force_left_eV_per_angstrom": 0.33, "dopants": {"Dy": {"effective_coordination_number": 5.36, "oxygen_bond_angstrom": 2.245, "share_of_its_oxygens_on_Si": 0.5, "share_of_its_oxygens_on_Hf": 0.65}, "Gd": {"effective_coordination_number": 4.85, "oxygen_bond_angstrom": 2.253, "share_of_its_oxygens_on_Si": 0.44, "share_of_its_oxygens_on_Hf": 0.61}}, "Si_O_Si_bridges": 40, "oxygens_on_one_Si": 16, "O_O_bonds": 0}, "structure_from_the_learned_potentials": {"cell_angstrom": [10.5, 10.5, 29.0], "elements": "Si Si Si Si O Si O O O O O O O O Si O Si O O O O Si Si O Si O Si Si O Si O Si O O Si O O Si Si O Si O O O Si O Si O O O O O O O O Si O O O Si O O O O O O Si O O O Si O O O O Hf Hf Hf O O Hf O Hf O Hf O O Hf O O Hf Hf O O Hf Hf O O Hf Hf O O O O Hf O O Hf O Hf O O Hf O O O O O O O Hf O O O O Hf Hf O O O O O Hf Hf O O O O O O O O Hf Hf O Dy O Dy O Gd O O O Dy Gd O O O Gd Gd O Dy O O", "tags": "10110101010010101001100110010000001010010001110011011111001011010101111012222222211112211112212111111122111221212121221211121121221112221212222211111111111111111111", "positions_angstrom": [[5.487, 1.404, 10.658], [0.029, 0.477, 6.061], [2.11, 5.524, 13.106], [1.8, 2.813, 9.418], [0.359, 4.674, 5.422], [8.468, 1.458, 10.444], [9.82, 3.483, 7.444], [0.86, 8.45, 11.737], [0.684, 6.24, 7.632], [9.495, 0.068, 18.322], [0.181, 1.954, 5.41], [3.672, 9.9, 7.714], [0.566, 9.699, 9.473], [10.15, 7.222, 5.433], [4.63, 3.829, 9.333], [7.643, 7.976, 5.511], [0.071, 5.557, 8.932], [6.54, 6.491, 7.309], [8.519, 3.264, 5.141], [7.001, 0.982, 11.074], [0.197, 10.473, 14.219], [5.299, 6.483, 8.321], [2.772, 0.63, 7.112], [0.634, 6.143, 12.786], [1.61, 9.472, 10.742], [7.267, 3.893, 7.364], [9.726, 9.904, 8.582], [10.445, 7.12, 11.656], [4.418, 3.445, 7.813], [9.18, 8.419, 5.938], [9.658, 9.838, 5.262], [4.358, 3.107, 6.242], [4.987, 6.878, 5.23], [2.139, 1.494, 8.34], [1.949, 6.362, 16.202], [1.559, 10.446, 6.27], [6.835, 8.851, 16.105], [0.732, 6.16, 6.002], [6.57, 6.749, 5.721], [5.196, 8.007, 8.97], [3.713, 6.039, 5.893], [9.44, 8.628, 7.557], [3.912, 6.239, 7.497], [4.618, 1.69, 11.935], [4.198, 9.308, 9.137], [8.898, 7.508, 11.747], [8.556, 4.02, 8.318], [9.779, 0.637, 7.506], [5.716, 2.752, 9.822], [8.135, 0.514, 15.931], [2.232, 6.563, 5.5], [0.948, 4.195, 9.072], [5.295, 5.322, 9.458], [6.001, 3.018, 18.112], [8.464, 2.84, 9.528], [7.11, 10.094, 15.028], [7.074, 5.351, 5.07], [8.817, 5.601, 8.642], [0.964, 2.127, 10.531], [9.993, 3.36, 5.833], [0.29, 6.437, 10.227], [5.006, 0.028, 9.869], [3.708, 4.437, 5.545], [2.144, 0.073, 11.809], [3.584, 1.677, 6.154], [3.344, 6.354, 12.418], [7.146, 3.866, 5.739], [3.193, 3.512, 9.972], [2.946, 8.847, 10.04], [8.588, 10.428, 9.633], [4.279, 7.491, 13.175], [5.812, 2.971, 5.509], [2.328, 4.311, 18.841], [0.7, 6.652, 23.877], [7.703, 6.651, 23.87], [4.203, 0.033, 22.399], [5.952, 2.697, 23.5], [7.702, 0.035, 22.401], [5.952, 4.168, 22.107], [9.454, 6.696, 21.914], [9.451, 2.697, 23.506], [0.88, 2.476, 16.976], [4.102, 9.663, 18.723], [3.787, 3.315, 16.543], [9.354, 1.472, 19.765], [5.954, 6.695, 21.914], [9.453, 4.168, 22.115], [4.3, 4.261, 18.208], [2.8, 8.376, 19.448], [4.248, 5.788, 20.083], [10.086, 1.157, 15.843], [7.703, 5.282, 22.396], [7.698, 3.845, 23.927], [0.637, 5.479, 20.341], [0.703, 5.284, 22.402], [7.629, 4.075, 18.627], [2.74, 0.739, 18.401], [0.499, 7.482, 18.88], [1.759, 9.567, 14.975], [2.337, 1.976, 19.908], [3.209, 6.307, 17.326], [7.593, 0.273, 20.193], [2.449, 1.448, 21.917], [2.451, 9.421, 22.116], [0.348, 3.948, 18.146], [5.542, 8.252, 18.58], [0.744, 0.341, 20.308], [0.7, 0.035, 22.402], [5.954, 1.445, 21.916], [6.119, 6.78, 19.768], [2.448, 6.699, 21.918], [9.05, 2.754, 18.035], [4.202, 5.283, 22.398], [3.206, 8.58, 13.854], [4.204, 6.65, 23.872], [0.485, 2.788, 19.852], [9.451, 9.419, 22.11], [4.203, 3.842, 23.925], [5.714, 0.447, 18.142], [5.953, 9.417, 22.11], [5.925, 1.665, 19.805], [4.193, 2.875, 19.812], [7.635, 5.438, 20.266], [0.702, 1.402, 23.877], [7.932, 7.879, 19.417], [9.458, 6.634, 19.761], [2.452, 2.697, 23.502], [0.031, 2.572, 14.558], [7.701, 9.093, 23.927], [0.699, 9.095, 23.928], [9.249, 5.316, 18.251], [6.033, 5.589, 18.084], [2.294, 6.432, 19.629], [2.451, 7.947, 23.504], [4.203, 9.092, 23.926], [0.702, 3.845, 23.93], [2.87, 0.872, 14.682], [7.702, 1.402, 23.876], [3.814, 9.403, 16.703], [4.201, 1.4, 23.871], [2.452, 4.169, 22.113], [9.452, 1.448, 21.92], [5.953, 7.945, 23.5], [9.451, 7.946, 23.5], [5.126, 6.854, 14.382], [5.071, 7.555, 16.346], [0.983, 10.404, 16.582], [7.539, 9.655, 18.092], [2.047, 3.915, 13.06], [4.145, 10.497, 13.017], [7.654, 2.797, 20.146], [9.327, 1.388, 11.757], [5.675, 0.368, 14.793], [1.908, 3.466, 15.26], [7.424, 9.046, 11.687], [1.377, 7.831, 16.026], [7.666, 9.629, 13.62], [2.448, 5.741, 14.757], [4.353, 1.147, 16.319], [0.962, 9.574, 18.511], [0.945, 5.16, 16.602], [0.745, 1.722, 12.567], [5.223, 8.492, 12.261], [4.348, 0.3, 20.379]]}, "structure_after_r2SCAN": {"cell_angstrom": [10.5, 10.5, 29.0], "elements": "Si Si Si Si O Si O O O O O O O O Si O Si O O O O Si Si O Si O Si Si O Si O Si O O Si O O Si Si O Si O O O Si O Si O O O O O O O O Si O O O Si O O O O O O Si O O O Si O O O O Hf Hf Hf O O Hf O Hf O Hf O O Hf O O Hf Hf O O Hf Hf O O Hf Hf O O O O Hf O O Hf O Hf O O Hf O O O O O O O Hf O O O O Hf Hf O O O O O Hf Hf O O O O O O O O Hf Hf O Dy O Dy O Gd O O O Dy Gd O O O Gd Gd O Dy O O", "tags": "10110101010010101001100110010000001010010001110011011111001011010101111012222222211112211112212111111122111221212121221211121121221112221212222211111111111111111111", "positions_angstrom": [[5.415, 1.332, 10.737], [0.029, 0.477, 6.061], [1.685, 5.501, 13.245], [1.768, 2.82, 9.419], [0.359, 4.674, 5.422], [8.408, 1.416, 10.397], [9.82, 3.483, 7.444], [0.799, 8.394, 11.761], [0.684, 6.24, 7.632], [8.486, -0.049, 18.708], [0.181, 1.954, 5.41], [3.672, 9.9, 7.714], [0.525, 9.69, 9.506], [10.15, 7.222, 5.433], [4.608, 3.814, 9.34], [7.643, 7.976, 5.511], [0.045, 5.588, 8.94], [6.54, 6.491, 7.309], [8.519, 3.264, 5.141], [6.95, 0.908, 11.057], [-0.098, 10.357, 14.189], [5.299, 6.483, 8.321], [2.772, 0.63, 7.112], [0.25, 6.122, 12.8], [1.547, 9.415, 10.761], [7.267, 3.893, 7.364], [9.726, 9.904, 8.582], [10.243, 7.174, 11.652], [4.418, 3.445, 7.813], [9.18, 8.419, 5.938], [9.658, 9.838, 5.262], [4.358, 3.107, 6.242], [4.987, 6.878, 5.23], [2.139, 1.494, 8.34], [1.26, 6.312, 16.373], [1.559, 10.446, 6.27], [6.089, 8.994, 16.404], [0.732, 6.16, 6.002], [6.57, 6.749, 5.721], [5.165, 7.992, 9.003], [3.713, 6.039, 5.893], [9.44, 8.628, 7.557], [3.912, 6.239, 7.497], [4.624, 1.53, 12.08], [4.141, 9.278, 9.146], [8.724, 7.678, 11.778], [8.556, 4.02, 8.318], [9.779, 0.637, 7.506], [5.609, 2.697, 9.916], [7.64, 0.584, 15.92], [2.232, 6.563, 5.5], [0.902, 4.218, 9.127], [5.302, 5.301, 9.452], [5.025, 2.918, 18.389], [8.409, 2.827, 9.517], [6.497, 10.143, 15.265], [7.074, 5.351, 5.07], [8.817, 5.601, 8.642], [0.968, 2.116, 10.549], [9.993, 3.36, 5.833], [0.134, 6.496, 10.236], [4.937, -0.044, 9.949], [3.708, 4.437, 5.545], [2.036, 0.024, 11.84], [3.584, 1.677, 6.154], [2.947, 6.35, 12.664], [7.146, 3.866, 5.739], [3.156, 3.531, 9.969], [2.87, 8.809, 10.02], [8.546, 10.449, 9.559], [3.94, 7.414, 13.424], [5.812, 2.971, 5.509], [1.318, 4.597, 18.992], [-0.325, 6.581, 24.179], [6.679, 6.58, 24.172], [3.178, -0.038, 22.701], [4.928, 2.626, 23.802], [6.678, -0.037, 22.703], [4.928, 4.097, 22.409], [8.43, 6.625, 22.216], [8.427, 2.626, 23.808], [-0.169, 2.515, 16.931], [3.135, 9.596, 18.936], [2.834, 3.284, 16.853], [8.414, 1.413, 20.041], [4.929, 6.624, 22.216], [8.428, 4.097, 22.417], [3.31, 4.3, 18.461], [1.852, 8.277, 19.61], [3.246, 5.745, 20.402], [9.513, 1.074, 15.577], [6.678, 5.211, 22.698], [6.674, 3.774, 24.229], [-0.393, 5.394, 20.693], [-0.322, 5.213, 22.704], [6.664, 3.978, 18.942], [1.718, 0.58, 18.646], [-0.501, 7.4, 19.224], [1.337, 9.578, 15.287], [1.401, 1.713, 20.207], [2.601, 6.218, 17.351], [6.584, 0.218, 20.534], [1.424, 1.377, 22.219], [1.427, 9.35, 22.418], [-0.574, 3.889, 18.241], [4.58, 8.156, 18.813], [-0.247, 0.239, 20.607], [-0.324, -0.036, 22.704], [4.93, 1.374, 22.218], [5.12, 6.681, 20.049], [1.424, 6.628, 22.22], [8.124, 2.706, 18.424], [3.178, 5.212, 22.7], [2.982, 8.48, 14.369], [3.18, 6.578, 24.174], [-0.327, 2.669, 19.904], [8.427, 9.348, 22.412], [3.179, 3.771, 24.227], [4.782, 0.365, 18.515], [4.929, 9.346, 22.412], [4.912, 1.624, 20.114], [3.113, 2.811, 20.003], [6.652, 5.337, 20.578], [-0.323, 1.331, 24.179], [6.929, 7.755, 19.804], [8.474, 6.503, 20.065], [1.428, 2.625, 23.804], [-0.449, 2.513, 14.366], [6.676, 9.022, 24.229], [-0.325, 9.023, 24.23], [8.306, 5.221, 18.524], [5.118, 5.454, 18.466], [1.261, 6.386, 20.029], [1.426, 7.876, 23.806], [3.178, 9.02, 24.228], [-0.322, 3.774, 24.232], [2.359, 0.879, 14.863], [6.678, 1.331, 24.178], [2.982, 9.519, 16.906], [3.177, 1.329, 24.173], [1.428, 4.098, 22.415], [8.427, 1.377, 22.222], [4.928, 7.874, 23.802], [8.427, 7.875, 23.802], [4.779, 6.728, 14.609], [4.244, 7.667, 16.403], [0.151, 10.356, 16.679], [6.566, 9.51, 18.557], [1.686, 3.891, 13.203], [3.824, 10.481, 13.233], [6.634, 2.708, 20.455], [9.253, 1.35, 11.721], [5.129, 0.534, 15.086], [1.15, 3.512, 15.378], [7.062, 9.033, 11.824], [0.776, 7.825, 16.263], [6.933, 9.575, 13.83], [1.77, 5.73, 14.913], [3.753, 1.252, 16.608], [-0.036, 9.489, 18.644], [0.158, 5.17, 16.733], [0.621, 1.696, 12.56], [4.77, 8.435, 12.455], [3.273, 0.234, 20.657]]}, "notes_on_the_results": {"known_limit": "Where our DFT code holds a lanthanide's 4f shell in the core, it uses pslibrary's PAW files with an added f projector. That projector was set by agreement with VASP, so a repeat in VASP isn't wholly independent. "}, "run_times": ["melt and quench of 2 cells with the learned potential PET-MAD, 64 runs (164 atoms): 2,118 to 5,476 s each on 4 vCPUs (AMD EPYC, Intel Xeon).", "r²SCAN relaxation in VASP, 128 runs (164 atoms): 1,031 to 5,583 s each on 16 vCPUs (AMD EPYC, Intel Xeon).", "HSE06 single point in VASP, 4 runs (164 atoms): 1,487 to 2,239 s each on 16 vCPUs (AMD EPYC)."]}